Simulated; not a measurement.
{"formula": "Sr2PdSb2", "space_group": "C2/m", "property": "optical response and colour of a metal", "method": {"name": "r²SCAN+rVV10", "program": "dft", "known_error": "In our tests on 21 metals, its reflectance near 633 nm missed the measured one by 4 percentage points in the median, but by 19 to 28 in copper, TiN and AuAl₂, and in an earlier test by 38 in VN."}, "notes": ["The spectrum is that of independent particles, without local fields or spin–orbit coupling. The free electrons' damping isn't calculated, but taken as 0.1 eV. The transitions between bands are smeared by 0.1 eV, and their lifetimes, which would smooth peaks and dips, are left out.", "A reflectance is a flat surface's at normal incidence, and the colour is that of its mirror reflection in daylight. They and ε are means over polarisations. The film is free-standing and has that mean ε, and the sunlight is AM1.5G. The sphere is far smaller than the wavelength, and a value for a range is a mean over photon energy. The dip is the lowest clear local minimum from 390 to 750 nm, and its place is only rough.", "The lowest plasmon is taken as the first energy at which ε₁ rises through zero with an ε₂ under 2, or under 5 if that zero is sharp. The strongest peak of energy loss can lie far higher. Over 8 eV ε₁ often grazes zero, so the plasmon can be many eV wide, and another zero could have counted. Its energy hasn't been tested against measurement."], "values": {"unscreened_plasma_energy_of_free_electrons_eV": 1.89, "least_unscreened_plasma_energy_over_polarisations_eV": 1.4, "polarisation_of_plasmon_and_onset": "in the direction in which the crystal conducts best", "lowest_plasmon_eV": 12.24, "interband_onset_eV": null, "reflectance_percent": {"450 nm": 41, "550 nm": 39, "633 nm": 41, "650 nm": 41}, "permittivity_at_633_nm": {"ε1": 8.0, "ε2": 12}, "dip_in_reflectance": {"wavelength_nm": 520, "reflectance_percent": 37}, "interband_ε2": {"0.5 eV": 1.7, "0.75 eV": 7.7, "1 eV": 9.3, "1.25 eV": 10, "1.5 eV": 12, "2 eV": 12, "3 eV": 11, "5 eV": 6.9}, "colour_CIELAB": {"L*": 69, "a*": 4, "b*": -1, "C*": 4}, "sunlight_absorbed_by_an_opaque_piece_percent": 61, "daylight_through_a_10_nm_film_percent": 35, "width_of_hyperbolic_range_eV": 0.11, "absorption_of_a_small_sphere_in_water_um2_per_um3": {"400 to 700 nm": 15, "700 to 1350 nm": 4.4}, "mean_interband_ε2_from_800_to_2500_nm": 8.6}, "structure": {"cell": {"a": 11.715, "b": 4.706, "c": 11.923, "beta": 117.06}, "sites": [["Sr", "4i", 0.0898, 0, 0.3993], ["Sr", "4i", 0.3003, 0, 0.8595], ["Pd", "4i", 0.4329, 0, 0.1868], ["Sb", "4i", 0.0388, 0, 0.9027], ["Sb", "4i", 0.3692, 0, 0.379]], "relaxed_in": "r²SCAN+rVV10", "starting_structure": "a calculated one from the Alexandria database"}, "ground_state": {"method": "r²SCAN+rVV10", "program": "dft", "energy_above_hull_meV_per_atom": 37, "magnetic_order": "none"}, "notes_on_the_results": {"notes": ["The free electrons' plasma energy is 1.89 eV (2.2 along b, 1.9 at 46° from c and 1.4 at 19° from a). The plasmon is given for light polarised in the direction in which the crystal conducts best. That polarisation's ε₁ first rises through zero at 0.60 eV, but with an ε₂ of 4.2 that is too damped to count as a plasmon. With such a loss a zero counts only if its width is under a fifth of its energy, and this one's width is 0.16 eV, which depends on the assumed damping. The lowest zero that is sharp, or has little loss, is the plasmon at 12.24 eV.", "Up to 8 eV, the mean ε₂ of the transitions between bands has a local peak of 13 at 1.8 eV. For light polarised in the direction in which the crystal conducts best, the ε₂ of the transitions between bands is already over 1 at 0.3 eV, the lowest energy that is looked at, so no onset is given. A clear window, in which it stays under 1 just above the plasmon, is looked for only where the plasmon lies under 5 eV.", "At 633 nm, by axis, ε is 1.9 + 15i at 44° from a, 11 + 6.4i along b and 11 + 16i at 17° from c. Depending on the polarisation, the reflectance runs from 33 to 46%, a contrast of 13 points.", "The absorption of a small sphere of it in water has no strong, clear peak between 0.5 and 5 eV, but rises to 61 μm² per μm³ by 5 eV. The sphere's plasmon needs ε₁ near −3.5 and a small ε₂.", "From 0.40 eV to 0.51 eV the crystal is hyperbolic: ε₁ is negative for one polarisation and positive for another, and in both larger in size than ε₂. The loss matters least at 0.43 eV, where ε is −13 + 7.5i along b and 6.7 + 3.9i at 13° from a. Its lower end is set by the positive ε₁, and just beyond it ε is 4.5 + 4.9i at 12° from a. Its upper end is set by the negative ε₁, and just beyond it ε is −4.9 + 5.2i along b."]}, "run_times": {"this_property": ["r²SCAN+rVV10 single point with independent-particle optics (10 atoms, 240 k-points, 179 bands, k·p interpolation between the k-points): 85 s on 16 vCPUs (AMD EPYC)."]}}